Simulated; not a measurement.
{"formula": "C22H22Cl2S2", "space_group": "P-1", "property": "Bader charges", "method": {"name": "r²SCAN+rVV10, with Bader's analysis of the density", "program": "our DFT code", "known_error": "In our tests on over 100 crystals, our DFT code's and VASP's mean charges of an element differed by 0.01 e in the median, and by about 0.3 e at most, in perchlorates, where our DFT code's match a calculation with all the electrons."}, "notes": ["Sites are numbered by element in the order of the structure's list, and are given only where an element's atoms differ by 0.05 e or more.", "A Bader charge is not an oxidation state: in a salt it's usually smaller, and in an alloy it also counts how the atoms share the space.", "Our own script averages the atoms' charges, and gives any maximum of the density on a bond between two like atoms of a non-metal or metalloid to those atoms.", "The remaining notes are on the crystal's structure and ground state.", "In a crystal of molecules, the gap in r²SCAN+rVV10 was typically 35 to 45% narrower than by G₀W₀ in our tests."], "values": {"mean_charges_e": {"C": -0.02, "H": 0.02, "S": 0.26, "Cl": -0.26}, "charges_of_unlike_sites_e": {"C1": 0.09, "C2": -0.18, "C3": -0.22, "C4": 0.03, "C5": -0.02, "C6": 0.04, "C7": 0.0, "C8": 0.04, "C9": 0.02, "C10": 0.01, "C11": -0.02, "H1": 0.0, "H2": 0.0, "H3": 0.03, "H4": -0.01, "H5": 0.0, "H6": 0.07, "H7": 0.06, "H8": 0.01, "H9": 0.04, "H10": 0.0, "H11": 0.01}, "mean_basin_volumes_Å3": {"C": 9.4, "H": 6.6, "S": 23.5, "Cl": 29.6}}, "structure": {"cell": {"a": 5.223, "b": 7.706, "c": 11.87, "alpha": 100.67, "beta": 91.72, "gamma": 102.82}, "sites": [["C", "2i", 0.0732, 0.4991, 0.2976], ["C", "2i", 0.0654, 0.3753, 0.7189], ["C", "2i", 0.2332, 0.7203, 0.4593], ["C", "2i", 0.2492, 0.5477, 0.3997], ["C", "2i", 0.3003, 0.9205, 0.101], ["C", "2i", 0.2611, 0.3881, 0.8159], ["C", "2i", 0.3806, 0.8053, 0.563], ["C", "2i", 0.4257, 0.7583, 0.0887], ["C", "2i", 0.387, 0.2264, 0.8073], ["C", "2i", 0.4248, 0.4558, 0.4467], ["C", "2i", 0.4525, 0.2821, 0.3915], ["H", "2i", 0.1656, 0.9123, 0.027], ["H", "2i", 0.1899, 0.9297, 0.1777], ["H", "2i", 0.165, 0.4063, 0.8969], ["H", "2i", 0.2736, 0.632, 0.0787], ["H", "2i", 0.2341, 0.1005, 0.7985], ["H", "2i", 0.3389, 0.2158, 0.3117], ["H", "2i", 0.3628, 0.9383, 0.6062], ["H", "2i", 0.4509, 0.047, 0.1106], ["H", "2i", 0.4148, 0.513, 0.8213], ["H", "2i", 0.5333, 0.7475, 0.0108], ["H", "2i", 0.5054, 0.7857, 0.2705], ["S", "2i", 0.0149, 0.8122, 0.391], ["Cl", "2i", -0.0225, 0.699, 0.8056]], "relaxed_in": "r²SCAN+rVV10", "starting_structure": "a measured one from the Crystallography Open Database"}, "ground_state": {"method": "r²SCAN+rVV10", "program": "our DFT code", "energy_above_hull_meV_per_atom": 108, "magnetic_order": "none"}, "run_times": {"this_property": ["Our DFT code, r²SCAN+rVV10 single point with Bader charges (48 atoms, 105 k-points): 29 s on 16 vCPUs (AMD EPYC)."]}}